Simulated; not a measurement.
{"formula": "Li3Nb4O12", "space_group": "P1", "property": "pair of antisites", "of": {"defect": "Li and Nb on each other's sites", "charge": 0}, "method": {"name": "r²SCAN supercell, relaxed in a fixed cell", "program": "dft", "known_error": "It wasn't checked against measurement; in our tests larger cells changed it by up to 0.52 eV, and may change it by more where the two atoms aren't neighbours or leave their sites."}, "notes": ["Only the neutral defect was calculated, though in a crystal with a gap a charged one may cost less.", "An element's sites are numbered in the order in which the structure lists them.", "The remaining notes are on the crystal's structure and ground state.", "Where the moments lie on non-metals, the gap in r²SCAN can be far narrower than a hybrid functional's.", "r²SCAN can choose the wrong magnetic order, or give one to a crystal that really has none."], "caution": "Some of these results are doubtful; see the notes after them.", "structure": {"cell": {"a": 5.143, "b": 5.173, "c": 9.713, "alpha": 75.17, "beta": 75.68, "gamma": 60.61}, "sites": [["Li", "1a", 0, 0, 0], ["Li", "1a", 0.2585, 0.2605, 0.241], ["Li", "1a", 0.7341, 0.7716, 0.742], ["Nb", "1a", 0.0667, 0.1507, 0.6737], ["Nb", "1a", 0.34, 0.3749, 0.9183], ["Nb", "1a", 0.6149, 0.6181, 0.1674], ["Nb", "1a", 0.8779, 0.8717, 0.404], ["O", "1a", 0.0701, 0.4904, 0.5645], ["O", "1a", 0.0905, 0.7402, 0.8201], ["O", "1a", 0.2408, 0.8651, 0.3079], ["O", "1a", 0.3357, 0.1062, 0.8184], ["O", "1a", 0.3515, 0.5953, 0.0679], ["O", "1a", 0.4883, 0.8896, 0.5726], ["O", "1a", 0.6011, 0.9837, 0.0634], ["O", "1a", 0.6084, 0.2311, 0.3081], ["O", "1a", 0.7255, 0.3588, 0.8178], ["O", "1a", 0.8617, 0.6032, 0.3104], ["O", "1a", 0.8645, 0.0647, 0.5706], ["O", "1a", 0.9879, 0.3522, 0.066]], "relaxed_in": "r²SCAN", "starting_structure": "a calculated one from the Alexandria database"}, "values": {"energy_to_exchange_two_nearby_atoms_eV": null}, "ground_state": {"method": "r²SCAN", "program": "dft", "energy_above_hull_meV_per_atom": 87, "magnetic_order": "antiferromagnetic", "kind_of_order_is_decided_in_this_method": false}, "notes_on_the_results": {"notes": ["Those differ slightly, which adds to the error of any difference between the runs, and can by itself fail a check.", "Its energy isn't settled. It changes the moments of atoms over 5.0 Å away by up to 0.7 μB, so the supercell has left the crystal's magnetic state. In a supercell of 114 atoms that repeats every 10.4 Å, the calculation gave 0.39 eV for the exchange of Li1–Nb1 (3.04 Å). The swap is set against the supercell relaxed without it, which lies 0.03 eV above the undistorted crystal. The cell's net moment changed by 4.00 μB. A lone swap's energy in this crystal may be very different, so nothing here counts as a value. A learned potential (PET-OMat) finds the crystal itself ready to distort, which may be its own error, so DFT started from the undistorted crystal. Other minima weren't looked for, and one may be lower.", "The remaining notes are on the crystal's structure and ground state.", "The crystal's relaxation began in space group R3 with 19 atoms in the primitive cell, and didn't keep that symmetry.", "Against the structure on which the magnetic orders were first compared, the lowest one's relaxation strains the crystal by up to 1.3% and shifts atoms by up to 0.19 Å."]}, "run_times": {"this_property": ["The learned potential PET-OMat, relaxations of a supercell with an antisite pair (114 atoms, 23 defect positions): 3.9 min on 16 vCPUs (AMD EPYC).", "r²SCAN relaxation in a fixed cell, 24 runs (114 atoms, 8 k-points, spin-polarised): from 4.0 min to 16 min (both of those: 17 steps) on 16 vCPUs, summing to 3.5 h.", "r²SCAN single point, 38 runs (spin-polarised): from 42 s (38 atoms, 24 k-points) to 9.2 min (114 atoms, 36 k-points) on 16 vCPUs, summing to 81 min.", "r²SCAN single point, 13 runs (114 atoms, 8 k-points, spin-polarised): 2.4 to 7.6 min each on 16 vCPUs, summing to 63 min.", "Together these used 95 vCPU-hours.", "Its runs, timed or not, include those on the perfect crystal."]}}